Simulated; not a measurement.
{"formula": "VFeCoPt", "space_group": "Pmmm", "property": "magnetic moments under pressure", "method": {"name": "r²SCAN, from cells of slightly less and more volume with the shape and atoms relaxed, at 0 K", "program": "dft", "known_error": "In our tests of r²SCAN on three strongly magnetic metals, the net moment's fall with pressure was within 12% of the measured one in two of them, but three times too small in YFe₂, and in 29 crystals whose d ln m/d ln V was 1 or more, another meta-GGA found no magnetic order in half, and typically differed by a factor of two in the rest."}, "notes": ["The values leave out spin–orbit coupling.", "The remaining notes are on the crystal's structure and ground state.", "r²SCAN puts the magnetic metals Cr, Fe and Co too low in energy beside many of their compounds, so one that has been made can seem unstable, most of all where that element is among its competing phases.", "r²SCAN can give a metal moments that are too large, or that the real one lacks, and can choose the wrong order."], "values": {"log_moment_slope_with_log_volume": 1.39, "hydrostatic_bulk_modulus_GPa": 184}, "structure": {"cell": {"a": 3.719, "b": 3.688, "c": 3.742}, "sites": [["V", "1a", 0, 0, 0], ["Fe", "1d", 0.5, 0, 0.5], ["Co", "1f", 0.5, 0.5, 0], ["Pt", "1g", 0, 0.5, 0.5]], "relaxed_in": "r²SCAN", "starting_structure": "a calculated one from the Alexandria database"}, "ground_state": {"method": "r²SCAN", "program": "dft", "energy_above_hull_meV_per_atom": 130, "magnetic_order": "ferrimagnetic"}, "notes_on_the_results": {"notes": ["With 2% less and more volume (steps of 0.02 in ln V), and the shape and atoms relaxed, in the same magnetic order, the pressure changes by +3.86 and −3.50 GPa, which is a bulk modulus of 184 GPa. Each 1% of volume changes a by 0.37%, b by 0.27% and c by 0.35%.", "The integral of the spin density's size, which is 1.70 μB per atom, changes by −2.84% when squeezed and by +2.72% when stretched, so d ln m/d ln V is 1.39. The net moment doesn't change."]}, "run_times": {"this_property": ["r²SCAN relaxation in a fixed cell, 6 runs (4 atoms, 4,056 k-points, spin-polarised, 1 step): 13 to 21 s each on 16 vCPUs (AMD EPYC), summing to 1.8 min."]}}